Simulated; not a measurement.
{"formula": "Ba2GaF8", "space_group": "P-1", "property": "magnetic ground state among collinear orders", "method": {"name": "r²SCAN", "program": "dft", "known_error": "On oxides and halides that come out as metals without a U in our tests, it told rightly whether a magnet has a net moment or is an antiferromagnet in 25 of 44, and gave moments to 32 of 38 that have no magnetic order. Its competing phases and elements may have used one too. Put on one zero, their energies agreed within 0.13 meV per atom in nine of ten, but about one magnetic run in fifty ended in another state."}, "notes": ["The moments are spins alone, and a site's is that within a sphere whose radius is about 0.4 of its atom's shortest bond.", "A label such as F1 counts that element's sites, in the structure's order.", "Without a U, r²SCAN can turn an insulating oxide or halide with moments into a metal.", "r²SCAN can give a metal moments that are too large, or that the real one lacks, and can choose the wrong order."], "caution": "Some of these results are doubtful; see the notes after them.", "structure": {"cell": {"a": 4.833, "b": 4.963, "c": 7.27, "alpha": 103.61, "beta": 105.49, "gamma": 94.97}, "sites": [["Ba", "2i", 0.294, 0.3308, 0.6906], ["Ga", "1a", 0, 0, 0], ["F", "2i", 0.0111, 0.7954, 0.7416], ["F", "2i", 0.1759, 0.7474, 0.1292], ["F", "2i", 0.3011, 0.7687, 0.5132], ["F", "2i", 0.3586, 0.2233, 0.0447]], "relaxed_in": "r²SCAN", "starting_structure": "a calculated one from the Alexandria database"}, "values": {"magnetic_order": "ferromagnetic", "kind_of_order_is_decided_in_this_method": true, "net_moment_μB_per_formula_unit": 1.0, "magnetisation_T": 0.072, "site_moments_μB": {"F1": 0.12, "F2": 0.07, "F3": 0.28, "F4": 0.04}, "spin_polarisation_at_fermi_level_percent": -100, "whole_band_gap_of_the_insulating_spin_eV": 7.95, "list_of_orders": [{"order": "parallel spins", "energy_meV_per_magnetic_atom": 0}, {"order": "spins opposed in none of the F3–F3 pairs at 2.94 Å, all at 3.42 Å, all at 3.71 Å and none at 6.59 Å", "energy_meV_per_magnetic_atom": 4.7}, {"order": "spins opposed in none of the F3–F3 pairs at 2.94 Å, none at 3.42 Å, all at 3.71 Å and all at 6.59 Å", "energy_meV_per_magnetic_atom": 5.7}, {"order": "spins opposed in none of the F3–F3 pairs at 2.94 Å, none at 3.42 Å, none at 3.71 Å and all at 6.59 Å", "energy_meV_per_magnetic_atom": 9.1}, {"order": "spins opposed in all of the F3–F3 pairs at 2.94 Å, none at 3.42 Å, all at 3.71 Å and all at 6.59 Å", "energy_meV_per_magnetic_atom": 11.1}]}, "ground_state": {"method": "r²SCAN", "program": "dft", "energy_above_hull_meV_per_atom": 68}, "notes_on_the_results": {"notes": ["By their coarse meshes of k-points, the list's energies can be several meV off.", "The polarisation is averaged over about 0.1 eV, and is negative since it favours the minority spin.", "This is the lowest state found from 17 collinear starts. The list's distances and energies, per magnetic atom, are from rougher runs with fewer k-points, on the structure relaxed from parallel spins. With the full k-points, and relaxed only where that promised a gain, the best other state lies 4.8 meV per magnetic atom higher. The list leaves out further states, from +9.3 up. The atoms that count as magnetic here are 1/4 of the F.", "The ground state's Fermi level lies about 0.2 eV below a gap of about 7.4 eV, with 1 hole between them for every 11 atoms. It is a half-metal, with its gap in the majority spin."]}}